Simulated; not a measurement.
{"formula": "V3Ni12Al", "space_group": "P-6m2", "property": "Bader charges", "method": {"name": "r²SCAN, with Bader's analysis of the density", "program": "our DFT code", "known_error": "In our tests on over 100 crystals, our DFT code's and VASP's mean charges of an element differed by 0.01 e in the median, and by about 0.3 e at most, in perchlorates, where our DFT code's match a calculation with all the electrons."}, "notes": ["Sites are numbered by element in the order of the structure's list, and are given only where an element's atoms differ by 0.05 e or more.", "A Bader charge is not an oxidation state: in a salt it's usually smaller, and in an alloy it also counts how the atoms share the space.", "Our own script averages the atoms' charges, and gives any maximum of the density on a bond between two like atoms of a non-metal or metalloid to those atoms.", "Electrons between the atoms, as in an electride, count as an atom's unless the density has a maximum there.", "The remaining notes are on the crystal's structure and ground state.", "r²SCAN can give a metal moments that are too large, or that the real one lacks, and can choose the wrong order."], "values": {"mean_charges_e": {"V": 1.17, "Ni": -0.46, "Al": 2.06}, "charges_of_unlike_sites_e": {"Ni1": -0.38, "Ni2": -0.59, "Ni3": -0.44}, "mean_basin_volumes_Å3": {"V": 9.1, "Ni": 11.8, "Al": 5.0}}, "structure": {"cell": {"a": 4.97, "c": 8.142}, "sites": [["V", "1a", 0, 0, 0], ["V", "2h", "1/3", "2/3", 0.2509], ["Ni", "3j", 0.5017, 0.4983, 0], ["Ni", "3k", 0.165, 0.835, 0.5], ["Ni", "6n", 0.8351, 0.1649, 0.2473], ["Al", "1f", "2/3", "1/3", 0.5]], "relaxed_in": "r²SCAN", "starting_structure": "a calculated one, made by putting other elements into a structure from the Materials Project or the Crystallography Open Database and relaxing it with the learned potential PET-OMat"}, "ground_state": {"method": "r²SCAN", "program": "our DFT code", "energy_above_hull_meV_per_atom": 13, "magnetic_order": "ferromagnetic"}, "run_times": {"this_property": ["Our DFT code, r²SCAN single point with Bader charges (16 atoms, 600 k-points, spin-polarised): 95 s on 16 vCPUs (AMD EPYC)."]}}